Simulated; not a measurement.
{"formula": "LaCu9Zn2", "space_group": "I4_1/amd", "property": "relaxed structure and formation energy", "method": {"name": "r²SCAN", "program": "dft", "known_error": "On alloys and other crystals with few anions or none in our tests, it missed measured formation enthalpies by 0.05 eV per atom and volumes by 1.5% on average. Its competing phases and elements may have used any of our builds. Put on one zero, their energies agreed within 0.13 meV per atom in nine of ten, but about one magnetic run in fifty ended in another state."}, "notes": ["A learned potential took the relaxation's first steps, and DFT finished it. No distortion of lower symmetry was looked for, except any that an order of spins or orbitals brings, so the crystal may be unstable against one.", "The hull is built from a list of measured and predicted phases of these elements, in the same method. Most of those were relaxed by a learned potential and then loosely by DFT, which in a few left the potential's cell as it was.", "In our tests the cohesive energies of 22 transition metals missed by 0.4 eV per atom on average, and a compound carries its elements' errors in proportion.", "The states at the Fermi level are averaged over about 0.1 eV.", "A label such as Cu1 counts that element's sites, in the structure's order.", "The formation energy is relative to double hcp La, fcc Cu and hcp Zn."], "caution": "Some of these results are doubtful; see the notes after them.", "structure": {"origin_choice": 2, "cell": {"a": 10.072, "c": 6.615}, "sites": [["La", "4a", 0, 0.75, 0.125], ["Cu", "4b", 0, 0.25, 0.375], ["Cu", "32i", 0.1239, 0.0411, 0.1852], ["Zn", "8d", 0, 0, 0.5]], "relaxed_in": "r²SCAN", "before_relaxation": {"source": "a calculated one from the Alexandria database", "space_group": "I4_1/amd", "origin_choice": 2, "cell": {"a": 10.215, "c": 6.655}, "sites": [["La", "4a", 0, 0.75, 0.125], ["Cu", "4b", 0, 0.25, 0.375], ["Cu", "32i", 0.1236, 0.0416, 0.1829], ["Zn", "8d", 0, 0, 0.5]]}}, "values": {"formation_energy_eV_per_atom": -0.113, "energy_above_hull_meV_per_atom": 23, "cohesive_energy_eV_per_atom": 3.61, "band_gap_eV": 0.0, "states_at_fermi_level_per_eV_per_atom": 0.45, "unenhanced_sommerfeld_coefficient_mJ_per_K2_per_mol_of_atoms": 1.06, "density_g_per_cm3": 8.33, "volume_Å3_per_atom": 13.98, "magnetic_order": "none", "dimensions_of_bonding": 3, "is_polar": false, "nearest_neighbours_Å": {"Cu–Zn": 2.46, "La–Cu": 3.19}, "neighbours": {"La": "18 Cu (8 at 3.19, 8 at 3.21 and 2 at 3.31 Å) and 4 Zn at 3.53 Å", "Cu1": "4 Zn at 2.65 Å, 8 Cu at 2.75 Å and 2 La at 3.31 Å", "Cu2": "2 Zn at 2.46 and 2.49 Å, 8 Cu at 2.50 to 2.79 Å and 2 La at 3.19 and 3.21 Å", "Zn": "10 Cu (4 at 2.46, 4 at 2.49 and 2 at 2.65 Å) and 2 La at 3.53 Å"}, "shortest_distances_of_other_pairs_Å": {"Zn–Zn": 3.93}, "lowest_mixture_of_other_formulas": [{"formula": "LaCu13", "space_group": "Fm-3c", "share_of_atoms": 0.583, "formation_energy_eV_per_atom": -0.077, "structure_is_from": "the Materials Project"}, {"formula": "LaCu2Zn3", "space_group": "P6/mmm", "share_of_atoms": 0.25, "formation_energy_eV_per_atom": -0.313, "structure_is_by_analogy": true}, {"formula": "Cu3Zn", "space_group": "I4/mmm", "share_of_atoms": 0.167, "formation_energy_eV_per_atom": -0.076, "structure_is_by_analogy": true}], "energy_above_that_mixture_meV_per_atom": 23}, "notes_on_the_results": {"notes": ["Learned potentials relaxed some other structures of this formula and put them higher, and DFT didn't calculate them, so one may still be lower. The nearest is in space group P6_3/mmc, and is estimated to lie about 45 meV per atom higher.", "The relaxed crystal is itself among the listed phases, one from Alexandria.", "No lower state came from starting with parallel spins."]}, "run_times": {"relaxation_and_ground_state": ["The learned potential PET-MAD, first guess at the structure, which DFT may not use (24 atoms): 14 s on 4 vCPUs (AMD EPYC).", "r²SCAN single point, 2 runs (24 atoms): 28 s (96 k-points, light settings) and 45 s (32 k-points, spin-polarised) on 4 vCPUs (Intel Xeon).", "r²SCAN single point, 3 runs (24 atoms): from 15 s (96 k-points, spin-polarised, light settings) to 21 s (256 k-points) on 16 vCPUs (Intel Xeon), summing to 56 s.", "r²SCAN relaxation (24 atoms, 160 k-points, 5 steps): 23 s on 16 vCPUs (Intel Xeon).", "r²SCAN single point with band energies (24 atoms, 160 k-points, bands at 81 k-points): 34 s on 16 vCPUs (Intel Xeon).", "Together these used 36 vCPU-minutes."]}}